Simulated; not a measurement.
{"formula": "HfSe3", "space_group": "P2_1/m", "property": "effective masses", "method": {"name": "r²SCAN+rVV10 without spin–orbit coupling or phonons, as the bare bands' conductivity masses, averaged over each edge's carriers at 300 K", "program": "The DFT code and BoltzTraP2 26.3.1", "known_error": "In our tests against HSE06 with spin–orbit coupling, r²SCAN's mean masses were 8% off for the electrons of 12 semiconductors and 13% off for the holes of nine, which were mostly too light."}, "notes": ["The layers lie in the ab plane.", "A carrier's mass is the harmonic mean over directions.", "The distance to the next band is the least at one k-point, among the states within 0.1 eV of the edge.", "Coordinates of k are in the reciprocal axes of the conventional cell.", "The remaining notes are on the crystal's structure and ground state.", "With spin–orbit coupling a gap in r²SCAN+rVV10 is usually too narrow, so it needn't be nearer the real one than the gap without."], "caution": "The crystal's structure or ground state is in some doubt; see the notes after the results.", "structure": {"cell": {"a": 5.404, "b": 3.726, "c": 9.463, "beta": 97.66}, "sites": [["Hf", "2e", 0.2139, 0.25, 0.3435], ["Se", "2e", 0.047, 0.25, 0.8259], ["Se", "2e", 0.6118, 0.25, 0.8307], ["Se", "2e", 0.7372, 0.25, 0.4469]], "relaxed_in": "r²SCAN+rVV10", "starting_structure": "a calculated one from the Materials Project"}, "values": {"electron_mass_mₑ": 0.39, "electron_masses_by_direction_mₑ": {"at 2° from a": 0.13, "at 2° from the normal to the ab plane": 4.2, "along b": 7.9}, "electron_mass_within_layers_mₑ": 0.27, "electron_density_of_states_mass_mₑ": 2.0, "effective_density_of_conduction_states_at_300_K_per_cm3": 7.1e+19, "conduction_bottom_at": "zone-boundary point k = (0.5, 0, 0)", "distance_to_the_next_conduction_band_eV": 0.18, "hole_mass_mₑ": 0.71, "hole_masses_by_direction_mₑ": {"along b": 0.3, "along a": 1.8, "normal to the ab plane": 3.4}, "hole_mass_within_layers_mₑ": 0.51, "hole_density_of_states_mass_mₑ": 1.7, "effective_density_of_valence_states_at_300_K_per_cm3": 5.8e+19, "valence_top_at": "near k = (0.12, 0, 0.02)", "distance_to_the_next_valence_band_eV": 0.0}, "measured": ["Measured: hole mass 0.27 m_e (along b, nano-ARPES).", "Measured: hole mass 1.17 m_e (along a, nano-ARPES)."], "ground_state": {"method": "r²SCAN+rVV10", "program": "dft", "energy_above_hull_meV_per_atom": 0, "magnetic_order": "none"}, "notes_on_the_results": {"notes": ["The remaining notes are on the crystal's structure and ground state.", "At its size, the gap in r²SCAN+rVV10 is typically 20 to 40% too narrow, by our tests, and can be under half the real one."]}, "run_times": {"this_property": ["r²SCAN+rVV10 single point with band energies, 5 runs (8 atoms, 126 k-points): from 14 s (bands at 86 k-points) to 38 s (bands at 320 k-points) on 16 vCPUs, summing to 1.7 min.", "r²SCAN+rVV10 single point with band energies (8 atoms, 126 k-points, bands at 1 k-point): 14 s on 4 vCPUs (AMD EPYC).", "BoltzTraP2, band interpolation and Boltzmann transport (8 atoms, 5 bands, 590 irreducible k-points): 7 s on 4 vCPUs (AMD EPYC).", "Together these used 29 vCPU-minutes."]}}